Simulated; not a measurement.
{"formula": "Ba3RhO6", "space_group": "C2/m", "property": "Bader charges", "method": {"name": "r²SCAN, with Bader's analysis of the density", "program": "our DFT code", "known_error": "In our tests on over 100 crystals, our DFT code's and VASP's mean charges of an element differed by 0.01 e in the median, and by about 0.3 e at most, in perchlorates, where our DFT code's match a calculation with all the electrons."}, "notes": ["Sites are numbered by element in the order of the structure's list, and are given only where an element's atoms differ by 0.05 e or more.", "A Bader charge is not an oxidation state: in a salt it's usually smaller, and in an alloy it also counts how the atoms share the space.", "Our own script averages the atoms' charges, and gives any maximum of the density on a bond between two like atoms of a non-metal or metalloid to those atoms.", "The remaining notes are on the crystal's structure and ground state.", "r²SCAN can choose the wrong magnetic order, or give one to a crystal that really has none."], "caution": "The crystal's structure or ground state is in some doubt; see the notes after the results.", "structure": {"cell": {"a": 10.429, "b": 6.042, "c": 6.323, "beta": 123.17}, "sites": [["Ba", "2a", 0, 0, 0], ["Ba", "4i", 0.2403, 0, 0.725], ["Rh", "2d", 0, 0.5, 0.5], ["O", "4i", 0.2931, 0, 0.2062], ["O", "8j", 0.0545, 0.2745, 0.3455]], "relaxed_in": "r²SCAN", "starting_structure": "a calculated one from the Alexandria database"}, "values": {"mean_charges_e": {"Ba": 1.57, "Rh": 2.02, "O": -1.12}, "charges_of_unlike_sites_e": {"Ba1": 1.54, "Ba2": 1.59}, "mean_basin_volumes_Å3": {"Ba": 23.7, "Rh": 9.6, "O": 14.4}}, "ground_state": {"method": "r²SCAN", "program": "our DFT code", "energy_above_hull_meV_per_atom": 43, "magnetic_order": "antiferromagnetic"}, "notes_on_the_results": {"notes": ["The remaining notes are on the crystal's structure and ground state.", "Without a U, the gap in r²SCAN of a compound with moments on an open d shell can be several times too narrow.", "The ground state leaves out spin–orbit coupling, which is strong on Rh, and can change or remove the moments, and with them the order and any gap."]}, "run_times": {"this_property": ["Our DFT code, r²SCAN single point with Bader charges (20 atoms, 108 k-points, spin-polarised): 53 s on 16 vCPUs (AMD EPYC)."]}}